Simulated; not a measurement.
{"property": "binding of a point defect to a dislocation", "host": "Si", "host_structure": "diamond-cubic", "dislocation": "30° Shockley partial", "burgers_vector": "1/6⟨112⟩, 2.22 Å long", "line": "⟨110⟩", "glide_plane": "{111}", "form": "glide set, with its core atoms paired along the line", "defect": "interstitial Ca", "series": ["Interstitials at the 30° Shockley partial in Si, by defect", "Interstitial Ca at the dislocations of Si, by dislocation", "Interstitial Ca at the 30° Shockley partial in diamond-cubic elements, by host"], "definition": "The defect's energy in the perfect crystal less that at its best place found at the core, each over the same cell without it, so that a positive value means attraction. The defect is defined by the atoms added and removed, and may take any shape. The main value has the Fermi level at the middle of each method's own gap, and on each side the charge that HSE06 makes stable there, among those found. The cores' own bands keep their filling.", "cell": "A periodic cell of 576 atoms, 15.4 Å long along the line, has two straight dislocations of opposite sign, joined by a ribbon of intrinsic stacking fault. Each lies 18 Å from the nearest other, and the cell was strained to cancel its mean stress, except along the line. One dislocation takes the defect.", "method": "Plane-wave PAW DFT in our DFT code, at 0 K, with no vibrations or spin–orbit coupling. Every run has a cutoff of 330 eV (the middle of its fade, and below the program's default for many elements) and Gaussian smearing of 0.01 eV. r²SCAN relaxed the structures, at its own lattice. The values in HSE06 and a dielectric-dependent r²SCAN hybrid (8.5% exact exchange, which is 1/ε∞ in r²SCAN) are single points on those. Each supercell's energy follows our DFT code's search for lower electronic states, magnetic ones included. The reference is a perfect supercell of 576 atoms with the same length along the line. Forces are under 0.02 eV/Å, at the k-point (¼, ¼, ¼). Charged cells have Kumagai and Oba's correction, with r²SCAN's static permittivity (a mean of 11.7), and the two cells are aligned by the potential at the atoms farthest from the cores. A charge counts only where our own test finds its carriers bound to the defect, and not spread through the cell or along a core. A carrier that only a hybrid's own relaxation would trap is missed.", "search": "At the core the learned potential PET-MAD made 96 relaxations, from unlike hollows and other places and from random leaps. At each charge of the main search another learned potential relaxed 76 starts. In 24 more in all, the interstitial had changed places with a near atom. DFT relaxed 5 structures: the lowest of those, and at other charges its own lowest. The perfect crystal was searched likewise, with 7 in DFT.", "known_errors": "This kind of calculation missed its small check against measurements. In Si, r²SCAN binds neutral O 44% and neutral B 90% more strongly than measured, and neutral Au 53% more weakly, though measurements average over sites. A weaker check of sites, mostly against images of nitride alloys, passed with 9 of 10: in eight cases in GaN, AlN and diamond (four from one experiment) r²SCAN puts the solute on the observed side of the core, as its size alone would, and in GaN it picks the dislocation that gathers more Al, but not the one that gathers more Mg. Binding energies in other hosts, and the charge levels, are unchecked. In 15 repeats, a cell with 1.8 times the atoms changed r²SCAN's binding by 0.025 eV (3%) on average, and by up to 0.08 eV (20%) for a charged dopant in GaAs. In 5, a longer line changed it by 0.016 eV (1%) on average. In 29 random cases, two searches from different seeds, one twice as wide and neither with exchanges of atoms, gave main values within 0.05 eV in 25. For a vacancy and an interstitial in SiC they differed by 0.6 and 0.7 eV (19 and 66%). In 6 cases the energy at some charge differed by over 0.1 eV, so the other charges and the levels are less sure. On 67 bindings in 14 semiconductors, r²SCAN in VASP differed by 0.024 eV (2%) on average, and at most by 0.18 eV (43%), for Cu in InP. That leaves out five in which VASP ended in another spin state, and those in which it gave no value. In 58 tests of r²SCAN, PBEsol and RPBE on small cells, these settings gave forces within 0.5% of those at 600 eV with the default cores.", "charge": {"at_the_core": 2, "in_the_perfect_crystal": 2}, "binding_energy_eV": {"r²SCAN": 2.57, "HSE06": 2.52, "dielectric-dependent r²SCAN hybrid": 2.58}, "agreement": "All find attraction. They span 0.06 eV, or 2% of their mean size.", "second_code": {"about": "r²SCAN single points on the same structures and k-points, in VASP at 520 eV with its own PAW files and from the same starting moments, with the charge +2 on both sides.", "binding_eV": {"VASP": 2.56, "our DFT code": 2.57}}, "by_charge": {"+2": {"r²SCAN at the core": "11 Si at 2.80–3.27 Å, 0.0 μB", "r²SCAN in the perfect crystal": "10 Si at 2.58–2.84 Å, 0.0 μB", "binding_eV": {"r²SCAN": 2.57, "HSE06": 2.52}}, "+1": {"r²SCAN at the core": "leaves electrons in a band", "r²SCAN in the perfect crystal": "10 Si at 2.57–2.84 Å, 1.0 μB"}, "0": {"r²SCAN at the core": "leaves electrons in a band", "r²SCAN in the perfect crystal": "8 Si at 2.75–3.09 Å, 0.0 μB, and metastable, as freeing carriers to a band gains 0.30 eV"}}, "charge_levels": {"about": "Transitions between the charges that count, in eV above the perfect crystal's valence edge, so with no shallow, hydrogen-like ones. HSE06 has only the charges that r²SCAN makes stable in or near its gap, at the core or in the crystal. The core's are given only within the window in which the clean core stays neutral, as judged by the clean array's bands and by opening a bond to trap two carriers.", "r²SCAN": {"crystal's_gap": 0.77, "in_the_perfect_crystal": {"+2/+1": 0.57}, "window": [0.14, 0.73], "at_the_core": "none found", "binding_eV_with_the_Fermi_level_at_the_window's_ends": [2.57, 2.41]}, "HSE06": {"crystal's_gap": 1.15, "in_the_perfect_crystal": {"+2/+1": 0.92}, "window": [0.16, 1.11], "at_the_core": "none found", "binding_eV_with_the_Fermi_level_at_the_window's_ends": [2.52, 2.32]}}, "structures_in_r²SCAN": {"about": "Of the main states. Atoms are given in Å from the guest, with z along the line, and at the core y normal to {111}. The crystal's nearest neighbours are 2.36 Å apart. An interstitial's clean site is the six nearest atoms of the clean cell. A Löwdin charge depends on its basis, and suits only a comparison of the two places.", "clean_core": {"period_ang": 7.7, "in_7.70_ang_of_line": {"rings_of_3_4_5_or_7_atoms": {"5": 3}, "atoms_without_their_four_usual_neighbours": {}}, "shortest_and_longest_bonds_ang": {"Si–Si": [2.31, 2.46]}, "least_and_greatest_bond_angle_deg": [90, 126]}, "at_the_core": {"ang_from_the_core's_middle": 0.9, "side": "the extra half-plane's (compressed)", "clean_site's_Voronoi_volume_percent_over_the_crystal's": 3.1, "electron's_potential_energy_at_the_clean_site_over_the_far_atoms'_eV": 0.01, "nearest_atoms": "11 Si at 2.80–3.27 Å", "host_atoms_that_moved_over_0.3_bonds": 0, "Lowdin_charge_e": 1.77, "moment_added_to_the_cell_muB": 0.0, "charge_correction_eV": 0.28, "atoms": ["Ca 0.00 0.00 0.00", "Si 0.05 -0.05 2.80", "Si -0.01 -0.04 -2.81", "Si -2.01 -1.06 -1.78", "Si 2.02 -1.08 1.76", "Si 0.03 2.23 -2.03", "Si 0.03 2.24 2.05", "Si -1.05 2.91 0.04", "Si 3.07 -0.25 -0.27", "Si -3.08 -0.25 0.26", "Si -2.03 -1.04 2.30", "Si 2.04 -1.07 -2.31", "Si -3.24 2.10 0.20", "Si 3.27 2.13 -0.17", "Si 1.72 -3.40 1.19", "Si -1.75 -3.37 -1.23", "Si 2.24 2.96 1.80", "Si -0.57 -4.10 0.80"]}, "in_the_perfect_crystal": {"nearest_atoms": "10 Si at 2.58–2.84 Å", "host_atoms_that_moved_over_0.3_bonds": 0, "Lowdin_charge_e": 1.78, "moment_added_to_the_cell_muB": 0.0, "charge_correction_eV": 0.28, "atoms": ["Ca 0.00 0.00 0.00", "Si 1.22 -0.86 2.10", "Si 1.22 -0.86 -2.10", "Si 0.00 2.58 0.00", "Si -2.43 -0.86 0.00", "Si -2.31 1.63 0.00", "Si 1.16 1.63 2.00", "Si 1.16 1.63 -2.00", "Si -1.15 -1.64 2.00", "Si -1.15 -1.64 -2.00", "Si 2.32 -1.64 0.00"]}}, "run_times": ["r²SCAN relaxation of the host alone in the dipole's cell, with a search for lower electronic states, in our DFT code (576 atoms): 293 s on 32 vCPUs (AMD EPYC).", "a search of a defect's sites and shapes, with the learned potential PET-MAD, 2 runs (576 atoms): 355 to 521 s each on 16 vCPUs (AMD EPYC).", "r²SCAN relaxation of the defect in the dipole's cell, with a search for lower electronic states, in our DFT code, 5 runs (577 atoms): 26 to 44 s each on one H100.", "relaxations with a learned potential, and not DFT, 9 runs (577 atoms): 4 to 23 s each on one shared H100.", "HSE06 single point of the defect in the dipole's cell, with a search for lower electronic states, in our DFT code (577 atoms): 47 s on one H100.", "HSE06 single point of the host alone in the dipole's cell, with a search for lower electronic states, in our DFT code (576 atoms): 46 s on one H100.", "r²SCAN relaxation of carriers that the clean core traps, in the dipole's cell, with a search for lower electronic states, in our DFT code, 2 runs (576 atoms): 335 to 360 s each on 32 vCPUs (AMD EPYC).", "dielectric-dependent r²SCAN hybrid single point of the defect in the dipole's cell, with a search for lower electronic states, in our DFT code (577 atoms): 62 s on one H100.", "dielectric-dependent r²SCAN hybrid single point of the host alone in the dipole's cell, with a search for lower electronic states, in our DFT code (576 atoms): 57 s on one H200.", "r²SCAN relaxation of the host alone in the perfect supercell, with a search for lower electronic states, in our DFT code (576 atoms): 321 s on 32 vCPUs (AMD EPYC).", "r²SCAN relaxation of the defect in the perfect supercell, with a search for lower electronic states, in our DFT code, 7 runs (577 atoms): 25 to 145 s each on one H100.", "HSE06 single point of the defect in the perfect supercell, with a search for lower electronic states, in our DFT code, 3 runs (577 atoms): 47 to 63 s each on one H100.", "HSE06 single point of the host alone in the perfect supercell, with a search for lower electronic states, in our DFT code (576 atoms): 47 s on one H100.", "dielectric-dependent r²SCAN hybrid single point of the defect in the perfect supercell, with a search for lower electronic states, in our DFT code (577 atoms): 62 s on one H100.", "dielectric-dependent r²SCAN hybrid single point of the host alone in the perfect supercell, with a search for lower electronic states, in our DFT code (576 atoms): 56 s on one H200."]}